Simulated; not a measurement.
{"formula": "Ba3Sr3AgIn2", "space_group": "P-62m", "property": "plasma frequency and Fermi velocity", "method": {"name": "r²SCAN", "program": "The DFT code and BoltzTraP2 26.3.1", "known_error": "In our tests on 28 metals, its plasma frequencies missed the measured ones by 13% in the median and were mostly too high, most of all in the magnets Fe and FeSn, at 1.7 and 2.6 times the measured."}, "notes": ["BoltzTraP2 interpolated the bands from 154 irreducible k-points. The sums over the Fermi surface are at 300 K, without spin–orbit coupling. The plasma frequency is Drude's, unscreened. All electrons are taken to have one mean free path λ, which isn't calculated. Correlations that make electrons heavier are left out.", "These are the figures of the magnetic order that is given, and can change much with that order.", "The remaining notes are on the crystal's structure and ground state.", "r²SCAN can give a metal moments that are too large, or that the real one lacks, and can choose the wrong order."], "structure": {"cell": {"a": 9.726, "c": 4.616}, "sites": [["Ba", "3f", 0.2533, 0, 0], ["Sr", "3g", 0.585, 0, 0.5], ["Ag", "1b", 0, 0, 0.5], ["In", "2c", "1/3", "2/3", 0]], "relaxed_in": "r²SCAN", "starting_structure": "a calculated one from the Alexandria database"}, "values": {"plasma_frequency_eV": 1.81, "rms_fermi_velocity_1e5_m_per_s": 2.69, "resistivity_times_mean_free_path_1e-16_ohm_m2": 46.8, "lowest_plasma_frequency_eV": 1.38, "highest_plasma_frequency_eV": 2.45, "resistivity_times_mean_free_path_along_best_axis_1e-16_ohm_m2": 29.2, "resistivity_times_mean_free_path_along_worst_axis_1e-16_ohm_m2": 67.0, "spin_polarisation_of_current_percent": -11}, "ground_state": {"method": "r²SCAN", "program": "dft", "energy_above_hull_meV_per_atom": 99, "magnetic_order": "ferromagnetic"}, "notes_on_the_results": {"notes": ["The plasma frequency is 1.38 eV in the ab plane and 2.45 along c, with a root mean square of 1.81.", "The resistivity times λ is 67.0 × 10⁻¹⁶ Ω m² in the ab plane and 29.2 along c, with a harmonic mean of 46.8.", "The mean plasma frequency is 1.21 eV for the majority spin and 1.35 eV for the minority spin, which add in squares. In these sums the two spins have 0.18 and 0.55 states per eV and atom, with root-mean-square velocities of 3.59 and 2.31 × 10⁵ m/s. With one relaxation time, the current's spin polarisation is 11%, in favour of the minority spin."]}, "run_times": {"this_property": ["r²SCAN single point with band energies, 5 runs (9 atoms, 275 k-points, spin-polarised): from 28 s (bands at 30 k-points) to 86 s (bands at 64 k-points) on 16 vCPUs, summing to 5.1 min.", "BoltzTraP2, band interpolation and Boltzmann transport, 3 runs (9 atoms, 13 bands): from 4 s (30 irreducible k-points) to 5 s (154 irreducible k-points) on 4 vCPUs (Intel Xeon), summing to 13 s.", "Together these used 82 vCPU-minutes."]}}